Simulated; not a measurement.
{"fragment": "AlCpI", "formula": "AlC5H5I", "abbreviations": {"Cp": "cyclopentadienyl, C5H5"}, "face": "Ni₂Al₃(10-11)", "about": "Part of a network of reactions for the thermal atomic layer deposition of Ni2Al3 on itself. The slab was cut from the crystal at rev-vdW-DF2's lattice (a = 4.023, c = 4.895 Å), and is 8.5 Å thick, with its lowest 56% of atoms held and Al outermost. In rev-vdW-DF2 it had the lowest surface energy of 27 endings of 9 low-index faces that aren't polar, each in its smallest cell, at chemical potentials midway between those of the film's equilibria with its two neighbouring solids. In rev-vdW-DF2's tests of this slab with Cl, CO and an adatom, a finer k-mesh than the energies' moved an energy of adsorption by up to 0.01 eV (0.9%), a wider cell (where the site was the same) by 0.01 eV (0.9%), and more held layers by 0.04 eV (2.9%), where the percentages are of those energies' mean size.", "method": "Plane-wave PAW DFT. rev-vdW-DF2 made the structures and vibrations, from starts that learned potentials proposed, and r²SCAN+rVV10, optB88-vdW and RPBE are single points on those structures. optB88-vdW is close kin to rev-vdW-DF2, so their agreement shows little, and RPBE has no dispersion, so it binds large fragments too weakly. A star marks what is adsorbed. Each fragment is alone in its cell on a clean face, where a film that grows is crowded and rough. Energies are electronic, with no zero-point energy unless they say so. The slab is Al60Ni30, with its lowest 50 atoms held, in a cell of 1.21 nm² by 27.5 Å, with a dipole correction. Its k-mesh is 2×2 shifted for structures and 3×3 for energies, which are extrapolated from a Gaussian smearing of 0.2 eV. Each energy had a search for lower electronic states. rev-vdW-DF2's also tested for a magnet, and the other methods have spin only where it found one. Free molecules and solids were relaxed in rev-vdW-DF2 too, in cells and meshes of their own, and each method has one cutoff for them and the slab. Atoms count as bonded within 1.22 times the sum of their covalent radii plus 0.1 Å, and hollows of different stacking aren't told apart. Wavenumbers are with the slab held still, so by the reduced mass the stretch of a bond to one of its atoms is too low, by up to about half where that atom is much the lighter.", "search": "The learned potential PET-MAD relaxed 112 starts, which were made by docking it at random sites. It then tried 96 changes to the lowest. Another learned potential relaxed 144 more starts. DFT relaxed 5 of the proposed structures.", "known_errors": ["Against 9 binding energies of H, O and small molecules on Ru, Rh and Ir, derived from measurements, the mean absolute error was 0.33 eV (29% of the mean size) in rev-vdW-DF2, 0.49 (43%) in r²SCAN+rVV10, 0.33 (29%) in optB88-vdW and 0.29 (25%) in RPBE. In rev-vdW-DF2, all of them were too strong. RPBE's error is mostly that of NH₃ and two alkanes, which it binds too weakly or not at all. In rev-vdW-DF2, 7 differences between them of over 0.2 eV (0.61 on average) were 25% off, and 100% had the right sign. So rev-vdW-DF2 missed our pass mark (0.2 eV and 25%, with differences under 50% off and 85% right in sign). Trends between faces are barely tested. No measured case had a halogen, a precursor or a large ligand, or was on Mo or a compound.", "In all 26 whole reactions that were checked against tabulated enthalpies (of metal halides, carbonyls and RuO₄), all four methods put the way from the gaseous precursor to the film too far uphill, by a mean 1.6 to 1.9 eV a molecule (47% to 57% of the mean size). Their spread doesn't show this error, and how it's shared among the steps is unknown.", "A random 75 early fragments were searched again, about three times as hard and from another seed. In rev-vdW-DF2 that found a state over 0.1 eV lower (3% of a mean formation energy) in 6 of them, by at most 0.8 eV. The larger ones among them had had about 50 to 65 starts on PET-MAD, where later ones have 112."], "first_starts_that_became_something_else_on_PET-MAD": {"Al(Cp)* + I*": 68, "AlI* + (Cp)*": 1}, "formation_energy_eV": {"reaction": "Al(solid) + 5 CH4(g) + HI(g) → AlCpI* + 8 H2(g)", "rev-vdW-DF2": 3.02, "r²SCAN+rVV10": 3.69, "optB88-vdW": 2.8, "RPBE": 4.79, "range": "1.99 eV, 56% of their mean size (0.89 eV without RPBE)", "signs": "agree"}, "in_rev-vdW-DF2": {"bonded": "Al to 4 Al; C to 1 Al (×2); I to 1 Al", "bonds_to_the_slab_Å": {"Al1–Al(s)": [2.63, 2.76, 2.77, 2.79], "C4–Al(s)": [2.05], "C6–Al(s)": [2.1], "I12–Al(s)": [2.81]}, "own_bonds_Å": {"C2–C4": 1.49, "C4–C6": 1.55, "Al1–C8": 1.99, "C6–C8": 1.55, "C2–C10": 1.36, "C8–C10": 1.49, "Al1–I12": 2.8}, "bader_charge_e": -1.85, "bader_charges_e": {"Al1": 0.76, "C2": -0.12, "C4": -0.56, "C6": -0.59, "C8": -0.59, "C10": -0.05, "I12": -0.74}, "work_function_eV": {"clean": 3.87, "with_it": 3.99}, "largest_move_of_a_slab_atom_Å": 0.39, "poses_and_their_eV_above_it_on_the_structures_mesh": [["Al to 4 Al; C to 1 Al (×2); I to 1 Al", 0.0], ["Al to 2 Al; I to 1 Al", 0.14], ["Al to 4 Al; I to 1 Al", 0.22], ["Al to 3 Al; C to 1 Al (×4); I to 1 Al", 0.27]], "structure_Å": "Al1 0.00 0.00 1.98; C2 -3.74 -0.70 2.60; H3 -4.79 -0.39 2.63; C4 -3.29 -2.04 2.12; H5 -3.72 -2.86 2.74; C6 -1.74 -1.95 2.23; H7 -1.28 -2.88 2.60; C8 -1.44 -0.73 3.14; H9 -1.09 -0.96 4.17; C10 -2.73 0.02 3.15; H11 -2.84 1.01 3.59; I12 1.23 2.38 2.80; Al(s) 1.58 -1.01 0.15; Al(s) -1.65 0.95 -0.06; Al(s) 0.95 1.76 0.08; Al(s) -1.14 -1.80 0.23; Al(s) -3.90 -2.44 0.20"}, "run_times": ["a search for a fragment's poses with the learned potential PET-MAD (102 atoms): 1,612 s on 16 vCPUs (Intel Xeon).", "relaxations with a learned potential, and not DFT (102 atoms): 19 s on one shared H100.", "rev-vdW-DF2 relaxation of a slab, 6 runs (90 to 102 atoms): 31 to 499 s each on 16 vCPUs (AMD EPYC, Intel Xeon).", "rev-vdW-DF2 single point on a slab, with a search for lower electronic states, 3 runs (90 to 102 atoms): 22 to 587 s each on 16 vCPUs (AMD EPYC, Intel Xeon).", "r²SCAN+rVV10 single point on a slab, with a search for lower electronic states, 2 runs (90 to 102 atoms): 209 to 518 s each on 16 vCPUs (Intel Xeon).", "optB88-vdW single point on a slab, with a search for lower electronic states, 2 runs (90 to 102 atoms): 123 to 175 s each on 16 vCPUs (Intel Xeon).", "RPBE single point on a slab, with a search for lower electronic states, 2 runs (90 to 102 atoms): 98 to 205 s each on 16 vCPUs (Intel Xeon).", "rev-vdW-DF2 force constants of an adsorbate by finite differences in the DFT code, 2 runs (102 atoms): 1,610 to 1,762 s each on 16 vCPUs (AMD EPYC, Intel Xeon)."]}